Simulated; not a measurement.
{"formula": "Ca2AgGa12", "space_group": "P4/nbm", "property": "Bader charges", "method": {"name": "r²SCAN, with Bader's analysis of the density", "program": "our DFT code", "known_error": "In our tests on over 100 crystals, our DFT code's and VASP's mean charges of an element differed by 0.01 e in the median, and by about 0.3 e at most, in perchlorates, where our DFT code's match a calculation with all the electrons."}, "notes": ["Sites are numbered by element in the order of the structure's list, and are given only where an element's atoms differ by 0.05 e or more.", "A Bader charge is not an oxidation state: in a salt it's usually smaller, and in an alloy it also counts how the atoms share the space.", "Our own script averages the atoms' charges, and gives any maximum of the density on a bond between two like atoms of a non-metal or metalloid to those atoms.", "Electrons between the atoms, as in an electride, count as an atom's unless the density has a maximum there."], "caution": "The crystal's structure or ground state is in some doubt; see the notes after the results.", "structure": {"origin_choice": 2, "cell": {"a": 6.137, "c": 15.697}, "sites": [["Ca", "4h", 0.75, 0.25, 0.2511], ["Ag", "2c", 0.75, 0.25, 0], ["Ga", "4g", 0.25, 0.25, 0.1823], ["Ga", "4g", 0.25, 0.25, 0.3384], ["Ga", "8m", -0.0001, 0.0001, 0.0926], ["Ga", "8m", 0.0308, 0.9692, 0.4236]], "relaxed_in": "r²SCAN", "starting_structure": "a calculated one from the Alexandria database"}, "values": {"mean_charges_e": {"Ca": 1.39, "Ag": -0.65, "Ga": -0.18}, "charges_of_unlike_sites_e": {"Ga1": -0.51, "Ga2": -0.44, "Ga3": 0.03, "Ga4": -0.09}, "mean_basin_volumes_Å3": {"Ca": 14.8, "Ag": 19.8, "Ga": 20.5}}, "ground_state": {"method": "r²SCAN", "program": "our DFT code", "energy_above_hull_meV_per_atom": 22, "magnetic_order": "none"}, "notes_on_the_results": {"notes": ["The remaining notes are on the crystal's structure and ground state.", "The crystal's relaxation moved far from the starting structure."]}, "run_times": {"this_property": ["Our DFT code, r²SCAN single point with Bader charges (30 atoms, 144 k-points): 34 s on 16 vCPUs (Intel Xeon)."]}}